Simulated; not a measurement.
{"formula": "CaAgNiF6", "space_group": "C2/c", "property": "relaxed structure and formation energy", "method": {"name": "r²SCAN+U (U = 2.4 eV on Ni)", "program": "dft", "known_error": "On oxides and halides with a U in our tests, it missed measured formation enthalpies by 0.03 eV per atom and volumes by 1% on average. Its competing phases and elements may have used any of our builds. Put on one zero, their energies agreed within 0.13 meV per atom in nine of ten, but about one magnetic run in fifty ended in another state."}, "notes": ["A learned potential took the relaxation's first steps, and DFT finished it. No distortion of lower symmetry was looked for, except any that an order of spins or orbitals brings, so the crystal may be unstable against one.", "The hull is built from a list of measured and predicted phases of these elements, in the same method. Most of those were relaxed by a learned potential and then loosely by DFT, which in a few left the potential's cell as it was.", "The energies of the metals with a U, and of O₂, F₂ and Cl₂, each have a shift that is fitted to measured formation enthalpies.", "In our tests on fluorides of Cr and Co, the method favoured the metal's higher valence by about 0.2 eV per metal atom, which bears on the energy above the hull.", "A label such as F1 counts that element's sites, in the structure's order.", "The formation energy is relative to fcc Ag, fcc Ca, Ni's fitted energy and F₂'s fitted energy.", "Our list of phases has no other structure of this formula, so none was compared.", "r²SCAN+U can choose the wrong magnetic order, or give one to a crystal that really has none."], "caution": "Some of these results are doubtful; see the notes after them.", "structure": {"cell": {"a": 5.398, "b": 9.879, "c": 9.165, "beta": 90.78}, "sites": [["Ag", "4a", 0, 0, 0], ["Ca", "4e", 0, 0.3215, 0.25], ["Ni", "4e", 0, 0.6514, 0.25], ["F", "8f", 0.1501, 0.2041, 0.8669], ["F", "8f", 0.1659, 0.4955, 0.8673], ["F", "8f", 0.1915, 0.1467, 0.3724]], "relaxed_in": "r²SCAN+U (U = 2.4 eV on Ni)", "before_relaxation": {"source": "a calculated one from the Alexandria database", "space_group": "P-31c", "cell": {"a": 5.62, "c": 9.223}, "sites": [["Ag", "2b", 0, 0, 0], ["Ca", "2c", "1/3", "2/3", 0.25], ["Ni", "2d", "2/3", "1/3", 0.25], ["F", "12i", 0.0361, 0.3628, 0.6317]]}}, "values": {"formation_energy_eV_per_atom": -2.553, "energy_above_hull_meV_per_atom": 90, "band_gap_eV": 0.43, "gap_is_direct": false, "least_direct_gap_eV": 0.5, "density_g_per_cm3": 4.36, "volume_Å3_per_atom": 13.57, "magnetic_order": "ferrimagnetic", "kind_of_order_is_decided_in_this_method": false, "net_moment_μB_per_formula_unit": 1.0, "dimensions_of_bonding": 3, "is_polar": false, "nearest_neighbours_Å": {"Ni–F": 1.95, "Ag–F": 2.14, "Ca–F": 2.2}, "neighbours": {"Ag": "6 F (2 at 2.14, 2 at 2.16 and 2 at 2.50 Å) [AgF₆ octahedron, uneven bonds, angles 83 to 97°]", "Ca": "6 F (2 at 2.20, 2 at 2.28 and 2 at 2.30 Å) [CaF₆ octahedron, angles 75 to 101°]", "Ni": "6 F (2 at 1.95, 2 at 2.01 and 2 at 2.02 Å) [NiF₆ octahedron, angles 85 to 93°]", "F1": "1 Ni at 1.95 Å, 1 Ca at 2.20 Å and 1 Ag at 2.50 Å", "F2": "1 Ni at 2.01 Å, 1 Ag at 2.16 Å and 1 Ca at 2.28 Å", "F3": "1 Ni at 2.02 Å, 1 Ag at 2.14 Å and 1 Ca at 2.30 Å"}, "shortest_distances_of_other_pairs_Å": {"Ca–Ni": 3.18, "Ag–Ni": 3.82, "Ag–Ca": 3.92}, "lowest_mixture_of_other_formulas": [{"formula": "CaAgF4", "space_group": "I4/mcm", "share_of_atoms": 0.667, "formation_energy_eV_per_atom": -2.812, "structure_is_by_analogy": true}, {"formula": "NiF2", "space_group": "P4_2/mnm", "share_of_atoms": 0.333, "formation_energy_eV_per_atom": -2.309, "structure_is_from": "the Materials Project"}], "energy_above_that_mixture_meV_per_atom": 90}, "notes_on_the_results": {"notes": ["The crystal's relaxation began in space group P-31c with 18 atoms in the primitive cell, and didn't keep that symmetry.", "Through its 6 F, Ag shares corners with 6 Ca and 6 Ni. Through its 6 F, Ca shares edges with 3 Ni, and corners with 6 Ag. Through its 6 F, Ni shares edges with 3 Ca, and corners with 6 Ag.", "The magnetic order is undecided, since the lowest states are too close to rank with confidence.", "The gap depends on the order: in r²SCAN+U and on the same k-points, another state, with opposed spins and no net moment, has a gap that is 0.25 eV wider.", "Occupations of the d shells' natural orbitals, out of 1 for each spin, with U = 2.4 eV on Ni: Ni, majority 1.00 × 3, 0.98, 0.97 and minority 1.00 × 3, 0.12, 0.11.", "The electrons with a U may settle in several states, and this is the lowest that a search found in this cell.", "The band gap is indirect, from a point near k = (0.32, 0.01, −0.34) to a point near k = (0.37, 0, 0.24). At their nearest, the two edges' k-points lie 0.29 Å⁻¹ apart. Both edges of the gap belong to the majority spin. The least direct gap within one spin lies at a point near k = (0.33, 0.01, 0.46). Here k is in the reciprocal axes of the conventional cell.", "The crystal has moments on Ag, which has no U, and in our tests on such compounds the gap in r²SCAN+U was typically a third of HSE06's."]}, "run_times": {"relaxation_and_ground_state": ["The learned potential PET-OMat, first guess at the structure, which DFT may not use (18 atoms): 13 s on 4 vCPUs (AMD EPYC).", "r²SCAN+U single point, 19 runs: from 9 s (18 atoms, 81 k-points, light settings) to 29 s (36 atoms, 12 k-points, spin-polarised, light settings) on 4 vCPUs (AMD EPYC), summing to 5.7 min.", "r²SCAN+U single point, 35 runs (spin-polarised): from 10 s (18 atoms, 80 k-points, light settings) to 50 s (36 atoms, 84 k-points) on 16 vCPUs (AMD EPYC), summing to 13 min.", "r²SCAN+U search for the lowest filling of the orbitals, 2 runs (spin-polarised, light settings): 21 s (18 atoms, 12 k-points) and 48 s (36 atoms, 6 k-points) on 4 vCPUs (AMD EPYC).", "r²SCAN+U relaxation, 9 runs (spin-polarised): from 22 s (18 atoms, 196 k-points, 6 steps) to 3.1 min (36 atoms, 90 k-points, 11 steps) on 16 vCPUs (AMD EPYC), summing to 11 min.", "r²SCAN+U single point with band energies, 3 runs (18 atoms, 160 k-points, spin-polarised): from 16 s (bands at 44 k-points) to 45 s (bands at 165 k-points) on 16 vCPUs (AMD EPYC), summing to 84 s.", "Together these used 7.5 vCPU-hours."]}}